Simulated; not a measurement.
{"molecule": "GaH", "what": "The cross section and rate for the ionisation of gallium monohydride by electrons, with its polarisability, in the gas", "formula": "HGa", "about": "Each species is calculated as one molecule in vacuum, in its lowest form found. Molecules are chosen to fill series, and some have never been made.", "series": ["The ions of MH, in the gas", "The ions of GaX, in the gas", "The ions of GaHₙ, in the gas", "The ions of GaHMeₙ, in the gas", "The ions of GaHEtₙ, in the gas", "The ions of GaHFₙ, in the gas", "The ions of GaHClₙ, in the gas", "The ions of GaHBrₙ, in the gas", "The ions of GaHIₙ, in the gas", "The ions of GaH(NH2)ₙ, in the gas", "The ions of GaH(NMe2)ₙ, in the gas", "The ions of GaH(OH)ₙ, in the gas", "The ions of GaH(OMe)ₙ, in the gas"], "method": {"structure": "The lowest form found of the neutral, a singlet, from starts that the learned potential OrbMol-v2 proposed. It was relaxed in ωB97X-D3(BJ), in PySCF.", "cross_section": "The binary-encounter-Bethe (BEB) model of Kim and Rudd (Phys. Rev. A 50, 3954), a formula with no fitted constant, on the binding and kinetic energies of Hartree–Fock orbitals from PySCF 2.15.1. Those are in def2-TZVP. The level with the largest share (99%) of the orbital that ωB97X-D3(BJ)'s ion lacks is moved to ωB97M-V's vertical ionisation energy, as is any that lies above that, and the others keep Hartree–Fock's energies, which are often too deep. The rates depend strongly on those levels, so they're rougher than the peak. It's the total over all the ions that a collision gives, but leaves out excitation followed by autoionisation. Orbitals of like energies are listed together. Atoms beyond Ne have that basis uncontracted, and SBKJC core potentials, after Huo and Kim (Chem. Phys. Lett. 319, 576). Ionisation from those cores is left out.", "on_G₀W₀'s_levels": "The same sum, on ωB97X-D3(BJ)'s orbitals in that basis, with their binding energies from PySCF's G₀W₀ (density-fitted, by analytic continuation), and with no level moved. Each estimates a band of the photoelectron spectrum, without spin–orbit coupling, though beyond about 20 eV a real band often breaks up into satellites. Levels that DFT puts deeper than 40 eV only keep DFT's energies, and are marked so. A level's make-up is Löwdin's, in the free atoms' orbitals.", "dipole_and_polarisability": "ωB97M-V without its VV10 term, in PySCF, with all electrons in x2c-TZVPPall and diffuse functions. The polarisability is the electronic part alone, from the dipole in small static fields."}, "checks_against_measurements": ["On 13 measured peak cross sections of main-group molecules (etchants, CO2 and halides of Si, Ga, Ge and Sn), BEB on Hartree–Fock's levels is off by a mean of 1.54 Å² (20.6%), and it misses the limits that were set beforehand (20% in values, 50% in their differences, and 85% of those with the right sign). Its mean signed error is -9.8%, and its largest is 3.71 Å². Its differences between related molecules are 38% off, and 10 of the 11 that are clearly not zero have the right sign. On those 13, BEB on G₀W₀'s levels is off by 22.7%, and misses the limits too. On 7 more (alcohols, oxides of nitrogen and C2H2), which are too few to judge, the two are off by 12.5% and 20.6%, or 16.1% and 19.5% with a rough value for SiMe4.", "The rates, and the cross sections away from the peak, aren't checked.", "On 240 measured photoelectron bands up to 20 eV, of 50 small closed-shell molecules with no metal (matched in order), G₀W₀ is off by a mean of 0.24 eV (1.6%) and at most 1.0 eV, which passes the limit of 3% that was set beforehand. On 58 measured first bands of closed shells, many with heavy atoms, G₀W₀ is off by a mean of 0.15 eV (1.3%) and at most 0.5 eV, which passes the limit of 3% that was set beforehand. Radicals' aren't checked.", "On 16 measured polarisabilities (of hydrides, halides, three metallocenes and OsO4), ωB97M-V is off by a mean of 0.31 Å³ (3.6%), which passes the limit of 6% that was set beforehand, as do its trends. It had no case like this one, so this counts as unchecked."], "vertical_ionisation_energy_eV": {"ωB97M-V": 8.46, "PBE0-D3(BJ)": 8.37, "r²SCAN-D4": 8.35, "B2GP-PLYP-D3(BJ)": 8.37, "CCSD(T)": 8.51}, "Hartree–Fock_orbitals_[binding_eV,kinetic_eV,electrons]": [[8.1, 17.4, 2, "moved to the ionisation energy"], [14.0, 16.6, 2], [31.7, 352.8, 10], [122.9, 166.7, 6], [179.0, 88.7, 2]], "BEB_cross_section_Å²": {"10 eV": 0.434, "12 eV": 0.969, "15 eV": 1.67, "20 eV": 2.71, "30 eV": 3.71, "50 eV": 4.25, "70 eV": 4.2, "100 eV": 3.9, "200 eV": 3.02, "500 eV": 1.88, "1000 eV": 1.21}, "its_peak": {"eV": 56, "Å²": 4.26}, "BEB_rate_coefficient_for_Maxwellian_electrons_m³_per_s": {"kT = 2 eV": {"value": 4.6e-16, "with_the_methods'_highest_and_lowest_ionisation_energies": [4.4e-16, 4.9e-16]}, "kT = 3 eV": {"value": 2.5e-15, "with_the_methods'_highest_and_lowest_ionisation_energies": [2.5e-15, 2.7e-15]}, "kT = 5 eV": {"value": 1.1e-14, "with_the_methods'_highest_and_lowest_ionisation_energies": [1.1e-14, 1.2e-14]}, "kT = 10 eV": {"value": 4.3e-14, "with_the_methods'_highest_and_lowest_ionisation_energies": [4.2e-14, 4.4e-14]}}, "on_G₀W₀'s_levels": {"G₀W₀_levels_[binding_eV,kinetic_eV,electrons,make-up]": [[8.4, 19.5, 2, "43% Ga 4p, 28% H 1s"], [13.7, 18.3, 2, "66% Ga 4s, 31% H 1s"], [26.5, 354.9, 10, "100% Ga 3d"], [105.0, 165.7, 6, "100% Ga 3p", "DFT's"], [155.9, 88.0, 2, "100% Ga 3s", "DFT's"]], "BEB_cross_section_Å²": {"10 eV": 0.44, "12 eV": 0.956, "15 eV": 1.67, "20 eV": 2.7, "30 eV": 3.74, "50 eV": 4.37, "70 eV": 4.35, "100 eV": 4.08, "200 eV": 3.23, "500 eV": 2.05, "1000 eV": 1.33}, "its_peak": {"eV": 58, "Å²": 4.4}, "BEB_rate_coefficient_for_Maxwellian_electrons_m³_per_s": {"kT = 2 eV": 4.6e-16, "kT = 3 eV": 2.5e-15, "kT = 5 eV": 1.1e-14, "kT = 10 eV": 4.3e-14}, "agreement": "Its first level, at 8.39 eV, is 1% below ωB97M-V's vertical ionisation energy. Its peak is 3% above that on Hartree–Fock's levels, and its rate at kT = 3 eV is within 1% of theirs."}, "in_ωB97M-V": {"dipole_moment_D": 0.55, "mean_polarisability_Å³": 6.0}, "atoms_in_ωB97X-D3(BJ)_Å": "Ga 0.000 0.000 0.000; H -1.278 0.526 0.941", "run_times": ["ωB97X-D3(BJ) relaxations of a neutral species, with its vibrations, and its single points in four functionals and with spin–orbit coupling, and its ions at that structure, its Hartree–Fock orbitals and its dipole in small fields, in PySCF (2 atoms): 30 s on 4 vCPUs (AMD EPYC).", "ωB97X-D3(BJ) single points of a neutral and its cation, with the neutral's Hartree–Fock orbitals and G0W0 levels, in PySCF (2 atoms): 11 s on 4 vCPUs (AMD EPYC)."]}